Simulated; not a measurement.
{"formula": "TiS2", "space_group": "Fd-3m", "property": "vacancy", "of": {"defect": "Ti vacancy", "charge": 0}, "method": {"name": "r²SCAN supercell, relaxed in a fixed cell", "program": "dft", "known_error": "In 25 pure metals the vacancy's energy was 0.3 eV from the measured one on average and up to 1.1 eV off; no alloy or metallic compound was checked, and of magnetic compounds only two oxides, whose O vacancies were 0.3 and 0.9 eV too high."}, "notes": ["It is in a supercell of 48 atoms that repeats every 9.8 Å.", "In the compound the chemical potential of Ti is at most its element's, and wherever it is lower, the vacancy costs less by as much.", "The remaining notes are on the crystal's structure and ground state.", "A real form can lie above another if it is made at high pressure or temperature. DFT can also misrank two forms, as r²SCAN puts rutile above anatase, and hcp Co above bcc."], "caution": "The crystal's structure or ground state is in some doubt; see the notes after the results.", "values": {"formation_energy_with_its_atom_put_in_its_element_eV": 6.22, "the_same_with_no_atom_moved_eV": 8.78, "element_as": "ω-Ti (space group P6/mmm, lower in r²SCAN than its usual form)", "change_of_net_moment_muB": 0.0}, "structure": {"origin_choice": 2, "cell": {"a": 9.813}, "sites": [["Ti", "16c", 0, 0, 0], ["S", "32e", 0.2473, 0.2473, 0.2473]], "relaxed_in": "r²SCAN", "starting_structure": "a calculated one from the Materials Project"}, "ground_state": {"method": "r²SCAN", "program": "dft", "energy_above_hull_meV_per_atom": 17, "magnetic_order": "none"}, "notes_on_the_results": {"notes": ["Relaxing moves the nearest atoms: 6 S by between 1.51 Å inwards and 0.19 Å outwards. The distances that shorten by 0.4 Å or more, to under 3.6 Å, are 2 S–S from 3.40 to 2.08 Å, 1 S–Ti from 4.20 to 3.31 Å and 1 S–S from 4.85 to 3.38 Å.", "A learned potential (PET-OMat) gave DFT its first guess. It also pushed the atoms around this vacancy to look for other minima, and the lowest that it reached in that way led DFT to the form that counts. Such a search can miss a still lower one. Also relaxed: the same site from the undistorted crystal, 2.01 eV higher (its largest move is S's 0.11 Å). That comparison is only on the relaxation's coarser k-points.", "The remaining notes are on the crystal's structure and ground state.", "The crystal lies 17 meV per atom above another structure of this formula, one from the Materials Project in space group P-3m1.", "The ground state's bands, in r²SCAN, touch or overlap only slightly, and that functional can close a real gap."]}, "run_times": {"this_property": ["The learned potential PET-OMat, relaxations of a supercell with a vacancy (47 atoms, 1 defect position): 21 s on 16 vCPUs (Intel Xeon).", "r²SCAN relaxation in a fixed cell, 3 runs (3×3×3 k-mesh, 6 steps): from 16 s (47 atoms) to 64 s (48 atoms) on 16 vCPUs (AMD EPYC), summing to 2.2 min.", "r²SCAN single point, 7 runs: from 8 s (47 atoms, 3×3×3 k-mesh) to 2.7 min (47 atoms, 256 k-points) on 16 vCPUs (AMD EPYC), summing to 8.3 min.", "r²SCAN single point, 2 runs (12 atoms): 6 s (108 k-points) and 13 s (1,024 k-points) on 4 vCPUs (AMD EPYC).", "Together these used 2.9 vCPU-hours.", "Its runs, timed or not, include those on the perfect crystal, but not any shared ones behind its element's energy."]}}